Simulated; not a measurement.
{"formula": "GeTe", "space_group": "R3m", "property": "point defect", "of": {"defect": "O on Te's site"}, "method": {"name": "r²SCAN+rVV10 supercell at one k-point, searched from several starting structures in PBEsol, corrected for its size, and set against HSE06's band edges", "program": "VASP 6.6.1, with our DFT code for the band edges and the permittivity, and pydefect 0.10.1 for the correction", "known_error": "This sort of defect wasn't checked systematically, but donors' levels deeper than 0.1 eV were 0.4 eV from measured ones on average, and anion vacancies' 0.6 eV; formation energies were 0.5 eV off for Schottky and Frenkel pairs, nearly all in halides, and a like calculation of neutral oxygen vacancies was 0.8 eV off."}, "notes": ["Charges from +2 to −4 were calculated, in a supercell of 50 atoms whose images lie 10.8 Å apart. There, at one mean-value k-point, away from Γ, VASP relaxed 38 defect structures with PBEsol, and then, with r²SCAN+rVV10, the best at each charge that the defect held. A relaxation stops, often at its first step in the second functional, once it is predicted to gain under 4 meV more in the first or 8 meV in the second, and that gain is counted. One that runs out of steps may have up to 50 meV left. The size correction (after Kumagai and Oba) uses a static permittivity of 39 to 104 by axis.", "An electron that might trap itself beside it wasn't sought. Only the nearest neighbours are listed, so longer bonds may be left out.", "The remaining notes are on the crystal's structure and ground state.", "A real form can lie above another if it is made at high pressure or temperature. DFT can also misrank two forms, as r²SCAN puts rutile above anatase, and hcp Co above bcc.", "Without spin–orbit coupling, a narrow gap in r²SCAN+rVV10 of a compound of Sb, Te, Hg or Tl can be too wide as well as too narrow."], "caution": "Some of these results are doubtful; see the notes after them.", "values": {"stable_charges": null, "transition_levels": null, "formation_energy_with_fermi_level_at_valence_band_top_eV": null, "formation_energy_with_fermi_level_in_mid_gap_eV": null}, "structure": {"cell": {"a": 4.172, "c": 10.81}, "sites": [["Ge", "3a", 0, 0, 0], ["Te", "3a", 0, 0, 0.4677]], "relaxed_in": "r²SCAN+rVV10", "starting_structure": "a calculated one from the Materials Project"}, "ground_state": {"method": "r²SCAN+rVV10", "program": "our DFT code", "energy_above_hull_meV_per_atom": 24, "magnetic_order": "none"}, "notes_on_the_results": {"notes": ["The band edges are HSE06's, by our DFT code, 0.7 eV apart. Aligned by the mean electrostatic potential, HSE06's valence-band top lies 0.09 eV below r²SCAN+rVV10's, and its conduction-band bottom 0.12 eV above r²SCAN+rVV10's, whose gap is 0.52 eV with the supercell's settings. These values leave out spin–orbit coupling, which narrows the ground state's gap by 0.08 eV. Unless it is said below, a deep level stays put while those edges move, so its depth changes by that edge's shift.", "The defect's levels aren't settled, since at a charge of −4 the whole cell rearranged. Started from the same rearrangement, the perfect supercell gains nothing that matters in PBEsol, so the rearrangement is the defect's own, and reaches too far for this cell.", "The study goes on without counting those runs of the defect, so none of the numbers below is settled. That leaves no calculated state at a charge of −4, though one there may be stable. It may lie far lower, so any formation energy below may be far too high, and any charge beyond those that were calculated is a guess. As the Fermi level rises through the gap, the defect's charge goes from 0 to −3. (0/−3) isn't settled: at a charge of −2, a further hole may well be held like the one before it, but this method can't show by how much. Whatever that state's energy, the charges −1 and −3 cross 0.08 eV above the valence-band top and 0.65 eV below the conduction-band bottom. The charge of 0 may not be stable at all, since the state at a charge of −2 may lie lower.", "At a charge of 0, it has 2 Ge at 1.86 Å, where Te had 6 Ge at 2.81 to 3.23 Å, and lies 0.9 Å off the site. At a charge of −3, with one unpaired electron and 37% of the atoms' spin on one Ge, it has 4 Ge at 1.91 to 2.94 Å, where Te had 6 Ge at 2.81 to 3.23 Å, and lies 1.2 Å off the site, and one Ge atom has moved 2.2 Å towards the defect's site.", "Formation energy, not settled: 1.66 eV with the Fermi level in mid-gap (1.83 eV at the valence-band top and 0.57 eV at the conduction-band bottom), under the conditions of growth that favour the defect most, with chemical potentials, counted from the elements at 0 K, of −2.85 eV for O and −0.09 eV for Te, in equilibrium with elemental Ge and solid GeO₂ from the Materials Project.", "These further numbers aren't settled. A state at a charge of −4 isn't counted, since the whole cell rearranged. If it is counted, then by r²SCAN+rVV10's own states, at +2, +1, 0, −1, −2, −3 and −4, (−2/−3) lies 0.17 eV inside the valence band, (0/−3) lies 0.30 eV above the valence-band top and the uncounted state at a charge of −4 misses being stable by 0.14 eV.", "The remaining notes are on the crystal's structure and ground state.", "The crystal lies 24 meV per atom above another structure of this formula, one from Alexandria in space group R-3m, whose strongest bonds, judged by their lengths, form layers."]}, "run_times": {"this_property": ["Our DFT code, r²SCAN single point, 2 runs (2 atoms): 4 s (9×9×9 k-mesh) and 7 s (196 k-points) on 4 vCPUs (Intel Xeon).", "Our DFT code, r²SCAN single point with band energies, 4 runs (2 atoms): from 4 s (432 k-points, bands at 45 k-points) to 12 s (432 k-points, bands at 249 k-points) on 4 vCPUs, summing to 24 s.", "Our DFT code, HSE06 single point with band energies (2 atoms, 7×7×7 k-mesh, bands at 8 k-points): 24 s on 16 vCPUs (AMD EPYC).", "Our DFT code, r²SCAN DFPT Γ-point phonons, permittivity and Born charges with their ground state (2 atoms, 9×9×9 k-mesh, 18×18×18 k-mesh for the density and further k-points of its own for the field's response): 2.0 min on 4 vCPUs (AMD EPYC).", "pydefect, finite-size charge corrections, 41 runs: 2 to 3 s each on 4 vCPUs, summing to 87 s.", "Its runs, timed or not, include those on the perfect crystal, and any on an element, but not those behind its hull of competing phases."]}}